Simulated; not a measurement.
{"formula": "Hg11Ga4As4Br16", "space_group": "C2/m", "property": "effective masses", "method": {"name": "r²SCAN+rVV10 without spin–orbit coupling or phonons, as the bare bands' conductivity masses, averaged over each edge's carriers at 300 K", "program": "The DFT code and BoltzTraP2 26.3.1", "known_error": "We have no test on bands as narrow as its holes', whose masses depend strongly on the functional, and whose real carriers often hop as small polarons, while in our tests the electrons' masses of 12 semiconductors were 8% off HSE06's."}, "notes": ["A carrier's mass is the harmonic mean over directions.", "The distance to the next band is the least at one k-point, among the states within 0.1 eV of the edge.", "Spin–orbit coupling on its heavy atoms can change the masses markedly.", "Values are capped at 50 mₑ. A heavier mass is only rough, and the interpolation's noise can make it far too light.", "Coordinates of k are in the reciprocal axes of the conventional cell.", "The remaining notes are on the crystal's structure and ground state.", "The gap in r²SCAN+rVV10 is typically 20 to 30% too narrow, by our tests."], "caution": "The crystal's structure or ground state is in some doubt; see the notes after the results.", "values": {"electron_mass_mₑ": 0.26, "electron_masses_by_direction_mₑ": {"normal to the ab plane": 0.16, "along a": 0.35, "along b": 0.37}, "electron_density_of_states_mass_mₑ": 0.27, "effective_density_of_conduction_states_at_300_K_per_cm3": 3.4e+18, "conduction_bottom_at": "zone-boundary point k = (0, 0, 0.5)", "distance_to_the_next_conduction_band_eV": 0.66, "hole_mass_mₑ": 6.0, "hole_masses_by_direction_mₑ": {"along b": 2.7, "along a": 8.6, "normal to the ab plane": "over 50"}, "hole_density_of_states_mass_mₑ": 5.8, "effective_density_of_valence_states_at_300_K_per_cm3": 3.5e+20, "valence_top_at": "zone-boundary point k = (0.5, 0.5, 0)", "distance_to_the_next_valence_band_eV": 0.43}, "structure": {"cell": {"a": 13.184, "b": 7.575, "c": 22.794, "beta": 101.31}, "sites": [["Hg", "2a", 0, 0, 0], ["Hg", "4i", 0.008, 0, 0.1153], ["Hg", "4i", 0.1943, 0, 0.286], ["Hg", "4i", 0.4592, 0, 0.4436], ["Hg", "8j", 0.0553, 0.2518, 0.7218], ["Ga", "4i", 0.2625, 0, 0.6126], ["Ga", "4i", 0.3147, 0, 0.111], ["As", "4i", 0.0141, 0, 0.2291], ["As", "4i", 0.3813, 0, 0.3324], ["Br", "4i", 0.0845, 0, 0.5779], ["Br", "4i", 0.2959, 0, 0.7177], ["Br", "4i", 0.2804, 0, 0.0081], ["Br", "4i", 0.5069, 0, 0.8496], ["Br", "8j", 0.161, 0.2455, 0.4173], ["Br", "8j", 0.2554, 0.2531, 0.8485]], "relaxed_in": "r²SCAN+rVV10", "starting_structure": "a measured one from the Crystallography Open Database"}, "ground_state": {"method": "r²SCAN+rVV10", "program": "dft", "energy_above_hull_meV_per_atom": 0, "magnetic_order": "none"}, "notes_on_the_results": {"notes": ["Holes, whose edge lies at the zone-boundary point k = (0.5, 0.5, 0): 2.68 mₑ along b, 8.55 along a and 84 normal to the ab plane, with a harmonic mean of 5.98. Their density-of-states mass, with all bands and valleys, is 5.84 mₑ. At the edge's own wavevector, the next band lies 0.55 eV lower. Among the states within 0.1 eV of the edge, that vertical distance falls to about 0.43 eV.", "The remaining notes are on the crystal's structure and ground state.", "The crystal's relaxation moved far from the starting structure."]}, "run_times": {"this_property": ["r²SCAN+rVV10 single point with band energies, 6 runs (35 atoms, 9 k-points): from 18 s (bands at 20 k-points) to 2.7 min (bands at 320 k-points) on 16 vCPUs (AMD EPYC), summing to 10 min.", "BoltzTraP2, band interpolation and Boltzmann transport (35 atoms, 3 bands, 414 irreducible k-points): 6 s on 4 vCPUs (AMD EPYC).", "Together these used 2.7 vCPU-hours."]}}